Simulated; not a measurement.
{"formula": "YAlGeO5", "space_group": "Pbam", "property": "dielectric response", "method": {"name": "r²SCAN perturbation theory, at 0 K", "program": "dft", "known_error": "In our tests against measurements, in r²SCAN, electronic permittivities of main-group and closed-shell compounds were typically 4% too high (65 crystals), and static ones under 20 were 4% off (85, mostly measured at room temperature)."}, "notes": ["The indices and the reflectance, at normal incidence, hold well below the gap and above the vibrations, and the polarisability is by Clausius and Mossotti's relation. A single permittivity is a mean over directions, and the single index and the reflectance follow from the mean electronic permittivity. The principal indices are listed lowest first, and the birefringence is their spread.", "Tensors have x along a and y in the plane of a and b, and a Born tensor is that of the atom at its site's listed position, with a row for each direction of the field. An element's sites are numbered in the structure's order.", "The listed frequencies are harmonic, at Γ and transverse, with each degenerate set given once. Stability away from Γ wasn't calculated.", "The remaining notes are on the crystal's structure and ground state.", "The gap in r²SCAN is typically 20 to 30% too narrow, by our tests."], "values": {"static_permittivity": 11.4, "electronic_permittivity": 3.65, "ionic_permittivity": 7.78, "refractive_index": 1.91, "principal_refractive_indices": [1.883, 1.91, 1.937], "birefringence": 0.054, "reflectance_below_the_gap": 0.098, "electronic_polarisability_Å3_per_formula_unit": 9.48, "static_permittivity_tensor": [[11.1, 0, 0], [0, 12.3, 0], [0, 0, 10.9]], "electronic_permittivity_tensor": [[3.55, 0, 0], [0, 3.75, 0], [0, 0, 3.65]], "born_charges_e": [{"site": "Y", "mean": 3.8, "tensor": [[3.93, 0.1, 0], [-0.2, 3.92, 0], [0, 0, 3.55]]}, {"site": "Al", "mean": 3.03, "tensor": [[2.89, 0.07, 0], [-0.16, 3.15, 0], [0, 0, 3.03]]}, {"site": "Ge", "mean": 3.65, "tensor": [[3.18, 0.14, 0], [0.22, 3.77, 0], [0, 0, 3.99]]}, {"site": "O1", "mean": -2.06, "tensor": [[-1.66, -0.22, 0], [-0.11, -2.2, 0], [0, 0, -2.33]]}, {"site": "O2", "mean": -2.16, "tensor": [[-1.93, 0.1, 0], [0.29, -2.67, 0], [0, 0, -1.89]]}, {"site": "O3", "mean": -2.0, "tensor": [[-2.5, -0.48, 0], [-0.32, -1.59, 0], [0, 0, -1.91]]}, {"site": "O4", "mean": -2.12, "tensor": [[-1.96, -0.03, 0.04], [0.02, -2.19, 0.38], [0.09, 0.35, -2.21]]}], "infrared_active_frequencies_cm-1": [144, 154, 174, 190, 202, 203, 205, 240, 250, 278, 310, 314, 328, 359, 374, 401, 407, 409, 421, 449, 481, 486, 502, 536, 540, 559, 575, 590, 611, 650, 671, 675, 716, 728, 794, 803], "permittivity_that_each_adds": [0.04, 0.1, 0.35, 0.13, 0.46, 0.76, 0.35, 0.11, 0.01, 0.27, 0.38, 0.36, 0.01, 0.67, 0.0, 0.8, 0.01, 0.07, 0.03, 0.03, 0.86, 0.99, 0.05, 0.02, 0.42, 0.04, 0.16, 0.0, 0.0, 0.01, 0.08, 0.07, 0.05, 0.02, 0.0, 0.08], "other_optical_frequencies_cm-1": [128, 153, 153, 162, 189, 194, 198, 199, 211, 214, 216, 224, 238, 242, 252, 261, 306, 310, 319, 320, 326, 339, 358, 359, 382, 390, 393, 394, 422, 424, 433, 453, 459, 460, 466, 488, 499, 507, 518, 542, 545, 555, 564, 586, 595, 607, 628, 632, 688, 691, 692, 694, 699, 732, 756, 868, 885], "highest_polar_longitudinal_frequency_cm-1": 861}, "structure": {"cell": {"a": 7.242, "b": 8.335, "c": 5.611}, "sites": [["Y", "4g", 0.1427, 0.3261, 0], ["Al", "4e", 0, 0, 0.2497], ["Ge", "4h", 0.1194, 0.6441, 0.5], ["O", "4f", 0, 0.5, 0.2861], ["O", "4g", 0.1614, 0.0534, 0], ["O", "4h", 0.1542, 0.0693, 0.5], ["O", "8i", 0.1058, 0.7875, 0.2545]], "relaxed_in": "r²SCAN", "starting_structure": "a calculated one from the Materials Project"}, "ground_state": {"method": "r²SCAN", "program": "dft", "energy_above_hull_meV_per_atom": 0, "magnetic_order": "none"}, "notes_on_the_results": {"notes": ["Of the 7.78 that the ions add to the mean permittivity, 0.99 comes from the vibration at 486 cm⁻¹ (kinetic energy 56% O and 43% Al), 0.86 from that at 481 cm⁻¹ (68% O and 28% Ge) and 0.80 from that at 401 cm⁻¹ (71% O, 16% Al and 13% Ge). The lowest vibration that adds 0.1 or more is at 174 cm⁻¹ (42% Ge, 41% Y and 12% O), and adds 0.35. The polar vibrations' mean frequency, weighted by what each adds and taken over inverse squares, is 290 cm⁻¹.", "The lowest optical vibration's kinetic energy is 63% Y, 22% Ge and 12% O, and the highest one's 92% O.", "The structure's symmetry forbids piezoelectricity."]}, "run_times": {"this_property": ["r²SCAN DFPT Γ-point phonons, permittivity and Born charges with their ground state (32 atoms, 24 k-points, further k-points of its own for the field's response): 76 s on 16 vCPUs (AMD EPYC)."]}}